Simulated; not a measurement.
{"formula": "MoN", "space_group": "P6_3mc", "property": "relaxed structure and ground state", "method": {"name": "HSEsol", "program": "dft", "in_general": "The crystal is relaxed with density functional theory in a plane-wave PAW code, using HSEsol, a hybrid of PBEsol with a quarter of exact exchange at short range, with spin. DFT starts from a learned potential's guess (PET-MAD or PET-OMat) where that lies near the starting structure, and from the starting structure too where the guess goes far. A few collinear magnetic orders are tried wherever a moment survives, and the relaxation keeps the starting symmetry unless such an order lowers it. All this is at 0 K, for perfectly ordered crystals, without zero-point energy, spin–orbit coupling, a Hubbard U or long-range dispersion forces. Here r²SCAN relaxes each crystal first and searches its magnetic orders. HSEsol then relaxes it again on a coarser k-mesh, and its energy is corrected to the usual mesh by the change that r²SCAN shows between the two. In HSE06, where we tested it, that leaves an error of about 2 meV per atom in an insulator, and up to 20 in a metal. Where both functionals give a crystal no moments and a gap of over 0.15 eV, and r²SCAN shows that the coarser mesh displaces its structure, that is corrected in the same way.", "caveats": ["HSEsol keeps HSE06's screening length, which HSE06's authors chose partly by its agreement with 13 solids' measured band gaps."]}, "notes": ["HSEsol began from r²SCAN's result, and ran on a coarser k-mesh. Its energy is corrected to the usual mesh by the change that r²SCAN shows between the two, which in a metal leaves it uncertain by 5 to 20 meV per atom."], "values": {"volume_Å3_per_atom": 9.66, "density_g_per_cm3": 9.45, "formation_energy_eV_per_atom": -0.55, "band_gap_eV": 0.0, "magnetic_order": "none"}, "structure": {"cell": {"a": 5.657, "c": 5.576}, "sites": [["Mo", "2a", 0, 0, 0], ["Mo", "6c", 0.4861, 0.5139, 0.0044], ["N", "2b", "1/3", "2/3", 0.731], ["N", "6c", 0.1668, 0.8332, 0.2601]], "relaxed_in": "HSEsol", "starting_structure": "a measured one from the Crystallography Open Database", "before_relaxation": {"space_group": "P6_3mc", "cell": {"a": 5.737, "c": 5.619}, "sites": [["Mo", "2a", 0, 0, 0], ["Mo", "6c", 0.4885, 0.5115, 0], ["N", "2b", "1/3", "2/3", 0.73], ["N", "6c", 0.1676, 0.8324, 0.2575]]}}, "measured": ["Measured at an unlisted temperature: a = 5.737 Å and c = 5.619 Å (Bull et al., Journal of Solid State Chemistry 177, 1488, 2004; COD 1532798). The relaxed volume is 3.5% smaller. In the measured cell, the relaxed fractional coordinates put every atom within 0.03 Å of its measured place."], "notes_on_the_results": {"notes": ["Relaxed MoN: space group P6_3mc, 16 atoms in the primitive cell, 9.66 Å³ per atom, 9.45 g/cm³", "Neighbours: Mo1 has 6 N (3 at 2.11 and 3 at 2.18 Å) and 8 Mo (2 at 2.79 and 6 at 2.83 Å) [MoN₆ octahedron, angles 81 to 98°]. Mo2 has 6 N at 2.12 to 2.18 Å and 8 Mo at 2.59 to 3.06 Å [MoN₆ octahedron, angles 81 to 105°]. N1 has 6 Mo (3 at 2.14 and 3 at 2.17 Å). N2 has 6 Mo (1 at 2.11, 2 at 2.12 and 3 at 2.18 Å).", "Formation energy: −0.550 eV per atom, from bcc Mo (space group Im-3m) and N₂ molecules.", "Magnetism: no moments. No lower state with moments came from a search in r²SCAN, or from a start with high spins in HSEsol. HSEsol wasn't started with opposed spins, with which it often opens a gap in a salt whose d levels are partly filled. So such a state may lie lower.", "r²SCAN had relaxed the crystal to 10.04 Å³ per atom.", "Band gap (HSEsol): none, so it is a metal."]}, "run_times": {"this_calculation": ["r²SCAN single point, 6 runs (16 atoms): from 5 s (5×5×5 k-mesh) to 25 s (252 k-points, spin-polarised, light settings) on 4 vCPUs, summing to 77 s.", "r²SCAN relaxation (16 atoms, 7×7×7 k-mesh, 8 steps): 8 s on 16 vCPUs (AMD EPYC 9R45).", "r²SCAN relaxation (16 atoms, 9×9×9 k-mesh, 8 steps): 49 s on 4 vCPUs (Intel Xeon 6975P-C).", "r²SCAN+U single point, 4 runs (16 atoms, spin-polarised): from 27 s (4×4×4 k-mesh) to 74 s (252 k-points, light settings) on 4 vCPUs (AMD EPYC), summing to 3.5 min.", "r²SCAN+U single point, 3 runs (32 atoms, spin-polarised, light settings): from 78 s (126 k-points) to 13 min (144 k-points) on 16 vCPUs, summing to 18 min.", "r²SCAN+U single point, 10 runs (16 atoms): from 8 s (252 k-points, light settings) to 22 s (252 k-points, spin-polarised, light settings) on 4 vCPUs (AMD EPYC), summing to 2.4 min.", "r²SCAN+U single point, 3 runs (spin-polarised): from 20 s (32 atoms, 144 k-points, light settings) to 63 s (16 atoms, 9×9×9 k-mesh) on 16 vCPUs (AMD EPYC), summing to 1.9 min.", "r²SCAN+U search for the lowest filling of the orbitals (16 atoms, 3×3×3 k-mesh, spin-polarised, light settings): 2.0 min on 4 vCPUs (AMD EPYC).", "HSEsol single point, 4 runs (16 atoms, 5×5×5 k-mesh): from 49 s to 6.9 min (spin-polarised) on 16 vCPUs (AMD EPYC), summing to 11 min.", "PBEsol+U single point (16 atoms, 3×3×3 k-mesh, spin-polarised): 8 s on 4 vCPUs (AMD EPYC).", "PBEsol+U search for the lowest filling of the orbitals (16 atoms, 3×3×3 k-mesh, spin-polarised, light settings): 2.2 min on 4 vCPUs (AMD EPYC).", "PBEsol+U single point, 5 runs (16 atoms, 3×3×3 k-mesh, spin-polarised): 8 to 16 s each on 4 vCPUs (AMD EPYC), summing to 65 s.", "HSEsol relaxation (16 atoms, 5×5×5 k-mesh, 8 steps): 8.7 min on 16 vCPUs (Intel Xeon).", "Together these used 11 vCPU-hours."]}}